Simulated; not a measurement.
{"film": "amorphous InGaZnO₄ of low density (4.75 g/cm³)", "defect": "one H in an oxygen vacancy", "method": "Plane-wave PAW DFT in VASP 6.6.1, with the potentials In_d, Ga_d_GW, Zn, O and H, at 450 eV, in a periodic amorphous cell of about 72 metal atoms, made self-consistent at the one k-point (¼, ¼, ¼). Each run begins with a rough one in PBEsol, which in a charged cell gives a BRMIX warning, as it starts from neutral atoms. Every run is a single point at a structure that r²SCAN relaxed in our DFT code, in a cell that a learned potential had quenched. A defect's structure is a minimum from a search about one site. It needn't be the lowest there, nor its charge the stable one. The cell has one defect for about 100 O, and a uniform background cancels any charge. Its O are matched to the perfect film's by the least movement, which also names any vacant site, and a distance from the defect is from the nearest of that site and its H. r²SCAN and LAK are meta-GGAs, and HSE06 is a screened hybrid. A shift is a core electron's binding energy, as XPS sees it, less its element's mean in the perfect cell. An initial-state shift has no hole, and is that of the depth of r²SCAN's 1s level, for the metals too. A shift with the hole comes from the cost in total energy of taking an electron from one atom's O 1s, In 3d, Ga 2p or Zn 2p shell and out of the cell, while the valence electrons relax, without spin, and the atoms and the other core electrons are held. That cost less the 1s level's depth is set against its mean over eight O, or two atoms of that metal, drawn at random from the perfect cell, and the difference is added to the initial-state shift. A defect's cell is aligned with the perfect one on the levels of the half of the atoms that lie furthest from the defect. The atoms described are any hydroxyl's O, the nearest metal to any H on metal and, where electrons are trapped, the nearby metal or pair of metals whose spheres gain most s electrons in r²SCAN. Beside an H, those must also match the metals that hold the electrons in our DFT code. If that leaves no O or no metal, the most changed one is added, which is that within 4 Å whose 1s level the defect moves most, up or down. In, Ga and Zn count as bonded to O within 2.65, 2.35 and 2.5 Å, and to H within 2.45, 2.2 and 2.25, and H to O within 1.3.", "film's_making": "The film is modelled by 8 cubic, periodic and stoichiometric cells of 168 atoms, with no surface and no hydrogen of their own. A learned potential cooled each from a melt, at 10 K/ps from 1,900 to 700 K, in a swollen box that it then released, which left it less dense, with wider voids. r²SCAN relaxed the cells to zero pressure, though a cube keeps a shear stress of about 1 GPa, and aged them: it put a vacancy (neutral, and +2) or a proton at each O, or a hydride beside each metal atom, relaxed, undid that and relaxed again, and kept any form that was over 0.04 eV lower with no O–O or metal–metal bond. A wider search can still find lower ones. A sputtered or ALD film isn't made so, and its structure may differ.", "known_errors": "An initial-state shift can have the wrong sign beside a defect: in our first 450 or so defects, r²SCAN's hole added 0.4 to 1.0 eV at a hydroxyl, and took 0.3 to 1.0 eV from a metal with trapped electrons, 0.2 ± 0.1 from a hydride's metal and 0.1 ± 0.2 from an O beside a vacancy. Beside a charged defect that was alone, with no free carriers, the shifts would be roughly 0.2 eV higher for each positive charge and lower for each negative one, which can be 100% of them, and that isn't added. The few drawn atoms leave the zero of the shifts with a hole unsure by about 0.04 eV, or 8% of a shift of 0.5 eV. In five defects' cells, a cutoff of 600 eV or four k-points moved r²SCAN's shifts by at most 0.01 eV, or 2% of their mean size. Between gases, such shifts were within about 5% of those of PySCF with all electrons, though each metal had only two or three gases. No larger cell was tried, and no second code has repeated a film.", "lab_check": "Against hydroxyls' measured O 1s shifts in eight crystalline hydroxides and oxyhydroxides, r²SCAN's were 14% (0.16 eV) off on average, mostly too small, which passes our bar of 25%. LAK's and HSE06's were 12% off. In amorphous InGaZnO₄, ZnGa₂O₄ and ZnAl₂O₄, seven separations of O 1s from a metal's line, less the same in that metal's own oxide, were 92% (0.23 eV) off in r²SCAN, which misses that bar, though the sources themselves scatter by 0.1 to 0.3 eV. The shifts of metal–metal bonds in GaSe and InSe had the right sign and were 33% too small, but are too few for a test. No shift at a vacancy or a hydride was checked.", "series": "XPS shifts: single H atoms in oxygen vacancies in amorphous InGaZnO₄ of low density (4.75 g/cm³)", "cell": {"name": "cell 3, site 133", "atoms_with_no_defect": "In24 Ga24 Zn24 O96", "side_Å": 13.65, "film's_density_g/cm³": 4.75}, "charge": "+1", "hydrogen_is": "H on metal", "metals_about_the_vacant_site_in_the_perfect_film": "Ga2Zn", "atoms_within_4_Å_of_the_defect_or_described_below,_by_their_numbers_in_this_cell,_xyz_in_Å": "the vacant site: -0.01 -0.08 -0.12; H 167: 0.00 0.00 0.00; Ga 33: -1.05 -1.31 0.41; Ga 40: 0.31 1.20 1.24; Zn 62: 1.57 -1.57 -0.96; O 129: 0.36 -2.56 0.42; O 107: -1.30 1.99 1.18; O 161: 0.70 0.12 2.68; O 153: -2.28 -1.55 -0.94; O 72: -1.94 -0.78 1.91; O 132: 1.78 2.17 0.75; O 158: 2.84 -0.22 -0.90; O 154: 0.28 -2.01 -2.41; Ga 37: -1.56 -2.24 -2.50; In 12: -3.11 1.03 1.87; In 2: 3.61 1.12 0.47", "atoms": [{"line": "O 1s of atom 129", "is": "the most changed O within 4 Å", "neighbours_(and_how_many_O_each_metal_has)": "Ga at 1.88 Å (3 O), Zn at 2.08 Å (4 O), In at 2.18 Å (5 O), In at 2.48 Å (6 O)", "from_the_defect_Å": 2.57, "in_the_perfect_film": "Ga at 1.85 Å (4 O), In at 2.07 Å (5 O), In at 2.30 Å (6 O)", "moved_from_there_Å": 0.51, "initial-state_shift_in_r²SCAN_eV": 0.78, "of_which_the_change_from_the_perfect_film_eV": 0.98, "shift_with_the_hole_eV": {"r²SCAN": 0.56, "LAK": 0.57, "HSE06": 0.59}}, {"line": "Ga 2p of atom 33", "is": "the nearest metal to an H on metal", "neighbours": "O at 1.82, 1.84 and 1.88 Å; H at 1.73 Å; nearest metal Zn at 2.96 Å", "from_the_defect_Å": 1.7, "in_the_perfect_film": "O at 1.84, 1.85, 1.85 and 1.86 Å; nearest metal Zn at 3.01 Å", "moved_from_there_Å": 0.16, "initial-state_shift_in_r²SCAN_eV": 0.78, "of_which_the_change_from_the_perfect_film_eV": 1.04, "shift_with_the_hole_eV": {"r²SCAN": 0.57, "LAK": 0.58, "HSE06": 0.61}}], "other_atoms_within_4_Å": {"columns": "the atom (and its neighbours), its distance from the defect in Å, its initial-state shift in r²SCAN, and the change in that from the perfect film, in eV", "rows": ["Ga 40 (3 O and 1 H, was 4 O) 1.75 0.47 0.83", "Zn 62 (4 O, was 3 O) 2.33 0.51 0.32", "O 107 (InGa2) 2.65 -0.22 0.31", "O 161 (InGa2) 2.78 0.25 0.31", "O 153 (Ga2Zn) 2.82 0.52 0.31", "O 72 (In2Ga) 2.83 0.23 0.37", "O 132 (In2Ga) 2.91 0.33 0.19", "O 158 (InZn2) 2.96 -0.19 0.09", "O 154 (Ga2Zn) 3.01 -0.02 -0.15", "Ga 37 (4 O) 3.57 0.01 0.01", "In 12 (6 O) 3.78 0.03 0.16", "In 2 (6 O) 3.81 0.12 0.02"]}, "initial-state_shifts_in_r²SCAN_of_the_cell's_95_O": {"mean_change_from_the_perfect_film_of_the_8_within_4_Å_eV": 0.3, "greatest_eV": {"here": 0.83, "at_the_same_sites_in_the_perfect_film": 0.85}, "number_over_+0.8_eV": {"here": 1, "at_the_same_sites_in_the_perfect_film": 1}}, "rough_addition_to_the_shifts_beside_the_defect_if_it_were_alone,_with_no_background_or_free_carriers,_as_a_point_charge_in_the_film's_calculated_static_permittivity_eV": 0.31, "mean_seconds_for_one_hole_on_16_vCPUs,_with_the_last_two_starting_from_r²SCAN's_orbitals": {"the start in PBEsol": 316, "r²SCAN": 474, "LAK": 626, "HSE06": 2738}, "run_times": ["r²SCAN ground state, with core levels and field gradients, in VASP, 2 runs (168 atoms): 883 to 928 s each on 16 vCPUs (AMD EPYC, Intel Xeon).", "single points with a core hole in r²SCAN, then LAK, then HSE06, in VASP, 2 runs (168 atoms): 4,016 to 4,299 s each on 16 vCPUs (AMD EPYC).", "LAK ground state, with core levels and field gradients, in VASP (168 atoms): 904 s on 16 vCPUs (Intel Xeon).", "HSE06 ground state, with core levels and field gradients, in VASP (168 atoms): 2,881 s on 16 vCPUs (AMD EPYC)."]}